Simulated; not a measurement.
{"formula": "In2Ga3Sn2", "space_group": "P-1", "property": "Bader charges", "method": {"name": "r²SCAN, with Bader's analysis of the density", "program": "our DFT code", "known_error": "In our tests on over 100 crystals, our DFT code's and VASP's mean charges of an element differed by 0.01 e in the median, and by about 0.3 e at most, in perchlorates, where our DFT code's match a calculation with all the electrons."}, "notes": ["Sites are numbered by element in the order of the structure's list, and are given only where an element's atoms differ by 0.05 e or more.", "A Bader charge is not an oxidation state: in a salt it's usually smaller, and in an alloy it also counts how the atoms share the space.", "Our own script averages the atoms' charges, and gives any maximum of the density on a bond between two like atoms of a non-metal or metalloid to those atoms.", "Electrons between the atoms, as in an electride, count as an atom's unless the density has a maximum there.", "The values leave out spin–orbit coupling.", "The remaining notes are on the crystal's structure and ground state.", "r²SCAN puts grey tin, the reference for Sn, about 0.1 eV per atom too far below white tin, the metal (against the real difference in Mehl et al., arXiv:2010.07168). So a metal's formation energy can be about 0.1 eV too high for each Sn atom, as our fit to measured intermetallics also finds, with a wide scatter. That changes its energy above the hull only where elemental Sn is a competing phase."], "caution": "The crystal's structure or ground state is in some doubt; see the notes after the results.", "structure": {"cell": {"a": 4.631, "b": 6.51, "c": 6.024, "alpha": 93.82, "beta": 92.14, "gamma": 109.33}, "sites": [["In", "2i", 0.4659, 0.9292, 0.7234], ["Ga", "1a", 0, 0, 0], ["Ga", "2i", 0.1408, 0.3776, 0.2486], ["Sn", "2i", 0.2471, 0.3698, 0.7271]], "relaxed_in": "r²SCAN", "starting_structure": "a calculated one from the Alexandria database"}, "values": {"mean_charges_e": {"In": 0.22, "Ga": -0.15, "Sn": 0.01}, "charges_of_unlike_sites_e": {"Ga1": -0.23, "Ga2": -0.11}, "mean_basin_volumes_Å3": {"In": 25.5, "Ga": 20.8, "Sn": 28.7}}, "ground_state": {"method": "r²SCAN", "program": "our DFT code", "energy_above_hull_meV_per_atom": 86, "magnetic_order": "none"}, "notes_on_the_results": {"notes": ["The remaining notes are on the crystal's structure and ground state.", "The crystal's relaxation moved far from the starting structure."]}, "run_times": {"this_property": ["Our DFT code, r²SCAN single point with Bader charges (7 atoms, 616 k-points): 20 s on 16 vCPUs (AMD EPYC)."]}}